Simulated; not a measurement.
{"formula": "Rb8I3Br4", "space_group": "C2/m", "property": "refractive index and optical absorption", "method": {"name": "r²SCAN+rVV10 by independent particles, moved to HSE06's gap, without excitons, local fields, phonons or spin–orbit coupling", "program": "dft", "known_error": "We have no test on magnets, and in our tests on 54 other crystals with direct gaps over 1.2 eV, it missed the refractive index measured below the gap by 3% on average."}, "notes": ["In a magnet one shift for all transitions is crude, and those within an ion's own shell, which colour many such crystals, are missing. If p, d or f levels of I form a band edge, spin–orbit coupling mixes them, which can brighten a weak or forbidden transition, though not one that parity forbids.", "The onsets share the error of HSE06's gap. We have no test on such magnets, and in our tests on 44 magnetic insulators of 3d metals HSE06 missed the measured gap by 0.7 eV on average.", "The remaining notes are on the crystal's structure and ground state.", "r²SCAN+rVV10 can choose the wrong magnetic order, or give one to a crystal that really has none."], "caution": "Some of these results are doubtful; see the notes after them.", "values": {"refractive_index_at_long_wavelengths": 1.94, "electronic_permittivity": 3.77, "refractive_index_at_589_nm": 1.41, "refractive_index_at_589_nm_by_polarisation": {"at 59° from a": 1.28, "at 15° from c": 1.48, "along b": 1.48}, "birefringence_at_long_wavelengths": 0.08, "birefringence_at_589_nm": 0.197, "abbe_number": null, "onset_of_direct_absorption_at_1_per_μm_eV": 0.74, "onset_above_band_gap_eV": 0.26, "onset_of_direct_absorption_at_10_per_μm_eV": 0.85, "direct_absorption_at_589_nm_per_μm": 6.1, "efficiency_of_an_ideal_solar_cell_0.5_μm_thick_by_direct_absorption_percent": 8.1}, "structure": {"cell": {"a": 14.146, "b": 14.156, "c": 10.006, "beta": 134.94}, "sites": [["Rb", "4g", 0, 0.2561, 0], ["Rb", "4h", 0, 0.2528, 0.5], ["Rb", "4i", 0.2579, 0, 0.5115], ["Rb", "4i", 0.2601, 0, 0.0075], ["I", "2a", 0, 0, 0], ["I", "4e", 0.25, 0.25, 0], ["Br", "2b", 0, 0.5, 0], ["Br", "2d", 0, 0.5, 0.5], ["Br", "4f", 0.25, 0.25, 0.5]], "relaxed_in": "r²SCAN+rVV10", "starting_structure": "a calculated one from the Alexandria database"}, "ground_state": {"method": "r²SCAN+rVV10", "program": "dft", "energy_above_hull_meV_per_atom": 36, "magnetic_order": "antiferromagnetic"}, "notes_on_the_results": {"notes": ["Every transition is moved up by 0.08 eV, which makes the least direct gap 0.74 eV, as in HSE06. The band gap in HSE06 is 0.49 eV, and without phonons nothing is absorbed between the two.", "The transition across r²SCAN+rVV10's least direct gap is weak: its Kane energy 2|p|²/m is 0.44 eV, as a mean over polarisations. No transition at that point up to 3.0 eV higher has a mean Kane energy of 1 eV.", "The polarisations' onsets lie close together: their spread, from where one reaches 1 per μm to where all do, is 0.07 eV.", "Up to 8 eV, the mean ε₂, smoothed by 0.1 eV, has peaks of 2.9 at 0.9 eV, 2.7 at 1.6 eV, 0.37 at 4.9 eV and 3.2 at 6.9 eV.", "Light of 589 nm lies above the direct gap, so the index there is the real part of a complex one, which we haven't tested and which can change fast with the wavelength. The mean index rises by 0.0179 from 656 to 486 nm, for an Abbe number of 22.9, which doesn't count, since the crystal absorbs at or near those wavelengths.", "The mean indices, the absorption, its onsets and the efficiency are from n and k averaged over the three principal polarisations, whose permittivities are the eigenvalues of the complex tensor. The electronic permittivity is the mean of those eigenvalues in the static limit, and so needn't be the mean index squared. At 589 nm the three polarisations have indices of 1.30, 1.47 and 1.48, and coefficients 4πk/λ of 4.8, 7.6 and 6.0 per μm. Where the polarisations differ much, a real film or powder can be far from their mean, depending on its grains' size and orientation.", "Sunlight (AM1.5G) offers 66.8 mA/cm² above the band gap of 0.49 eV, of which a film 500 nm thick on a mirror, with no reflection at its front, absorbs 40.6 by direct transitions. With only the radiative loss of a perfect absorber with that gap, a film's efficiency would be 8.1%.", "Where absorption is strong near so narrow a direct gap, a small error in that gap changes the index greatly, even at long wavelengths. So the index, the permittivity and any birefringence may be far off.", "The remaining notes are on the crystal's structure and ground state.", "Each spin is spread over several atoms or lies between them. The spin density's absolute value adds up to 0.92 μB per formula unit, and the moments within atomic spheres, without their signs, to 0.09. The state that counts as parallel spins has a net moment of 0.99 μB per formula unit."]}, "run_times": {"this_property": ["HSE06 single point with band energies (30 atoms, 4 k-points, bands at 4 k-points, spin-polarised): 82 s on 32 vCPUs (Intel Xeon).", "r²SCAN+rVV10 single point with independent-particle optics (30 atoms, 64 k-points, 230 empty bands, k·p interpolation between the k-points, spin-polarised): 1.9 h on 32 vCPUs (Intel Xeon).", "r²SCAN+rVV10 single point with independent-particle optics (30 atoms, 64 k-points, 1 k-point for the optics, 56 empty bands, spin-polarised): 5.6 min on 16 vCPUs (Intel Xeon).", "Together these used 62 vCPU-hours."]}}